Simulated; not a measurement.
{"formula": "Sr2CoWO6", "space_group": "P2_1/c", "property": "relaxed structure and formation energy", "method": {"name": "r²SCAN+U (U = 2.3 eV on Co and 3 eV on W)", "program": "dft", "known_error": "On oxides and halides with a U in our tests, it missed measured formation enthalpies by 0.03 eV per atom and volumes by 1% on average. Its competing phases and elements may have used any of our builds. Put on one zero, their energies agreed within 0.13 meV per atom in nine of ten, but about one magnetic run in fifty ended in another state."}, "notes": ["A learned potential took the relaxation's first steps, and DFT finished it. No distortion of lower symmetry was looked for, except any that an order of spins or orbitals brings, so the crystal may be unstable against one.", "The values with spin–orbit coupling rest on a further run, with no atom moved and the spins started along c. All the others leave it out.", "The energies of the metals with a U, and of O₂, F₂ and Cl₂, each have a shift that is fitted to measured formation enthalpies.", "A label such as O1 counts that element's sites, in the structure's order.", "The formation energy is relative to fcc Sr (ferromagnetic in r²SCAN, unlike the real metal; the moments lower that metal by about 8 meV per Sr atom), Co's fitted energy, W's fitted energy and O₂'s fitted energy.", "Its gap is called direct or indirect in the zone of the magnetic cell, which is twice as large as the crystal's primitive cell and folds its bands.", "The formation energy isn't corrected for spin–orbit coupling.", "In our tests on oxides, the gap in r²SCAN with a U missed measured ones by 0.5 eV on average, and was about as often too wide as too narrow.", "r²SCAN+U can choose the wrong magnetic order, or give one to a crystal that really has none."], "caution": "Some of these results are doubtful; see the notes after them.", "structure": {"cell": {"a": 5.621, "b": 5.612, "c": 9.708, "beta": 125.27}, "sites": [["Sr", "4e", 0.253, 0.0199, 0.7499], ["Co", "2a", 0, 0, 0], ["W", "2d", 0.5, 0, 0.5], ["O", "4e", 0.208, 0.0077, 0.2609], ["O", "4e", 0.2645, 0.7162, 0.0266], ["O", "4e", 0.3146, 0.2363, 0.0284]], "relaxed_in": "r²SCAN+U (U = 2.3 eV on Co and 3 eV on W)", "before_relaxation": {"source": "a measured one from the Crystallography Open Database", "space_group": "P2_1/c", "cell": {"a": 5.613, "b": 5.588, "c": 9.687, "beta": 125.37}, "sites": [["Sr", "4e", 0.2508, 0.0146, 0.7487], ["Co", "2a", 0, 0, 0], ["W", "2d", 0.5, 0, 0.5], ["O", "4e", 0.2116, 0.005, 0.2601], ["O", "4e", 0.265, 0.724, 0.0252], ["O", "4e", 0.3064, 0.2364, 0.0251]]}}, "values": {"formation_energy_eV_per_atom": -2.634, "energy_above_hull_meV_per_atom": 0, "band_gap_eV": 2.64, "gap_is_direct": true, "least_direct_gap_eV": 2.64, "density_g_per_cm3": 6.83, "volume_Å3_per_atom": 12.5, "magnetic_order": "antiferromagnetic", "kind_of_order_is_decided_in_this_method": true, "net_moment_μB_per_formula_unit": 0.0, "band_gap_with_spin_orbit_eV": 2.61, "dimensions_of_bonding": 3, "is_polar": false, "nearest_neighbours_Å": {"W–O": 1.92, "Co–O": 2.09, "Sr–O": 2.54}, "neighbours": {"Sr": "12 O at 2.54 to 3.17 Å [distorted SrO₁₂ cuboctahedron]", "Co": "6 O (4 at 2.09 and 2 at 2.10 Å) [CoO₆ octahedron]", "W": "6 O at 1.92 Å [WO₆ octahedron]", "O1": "1 W at 1.92 Å, 1 Co at 2.09 Å (W–O–Co 163°) and 4 Sr at 2.54 to 3.10 Å", "O2": "1 W at 1.92 Å, 1 Co at 2.09 Å (W–O–Co 164°) and 4 Sr (3 at 2.57 to 2.80 and 1 at 3.15 Å)", "O3": "1 W at 1.92 Å, 1 Co at 2.10 Å (W–O–Co 163°) and 4 Sr (3 at 2.56 to 2.80 and 1 at 3.17 Å)"}, "shortest_distances_of_other_pairs_Å": {"Sr–Co": 3.34, "Sr–W": 3.35, "Sr–Sr": 3.95, "Co–W": 3.96}, "lowest_mixture_of_other_formulas": [{"formula": "Sr2WO5", "space_group": "C2/m", "share_of_atoms": 0.8, "formation_energy_eV_per_atom": -2.944, "structure_is_from": "our own calculations"}, {"formula": "CoO", "space_group": "P6_3mc", "share_of_atoms": 0.2, "formation_energy_eV_per_atom": -1.233, "structure_is_from": "the Materials Project"}], "energy_above_that_mixture_meV_per_atom": -32}, "measured": ["Measured at an unlisted temperature: a = 5.613 Å, b = 5.588 Å, c = 9.687 Å and β = 125.37° (Viola et al., Chemistry of Materials 15, 1655, 2003; COD 4002545). The relaxed volume is 0.9% larger. In the measured cell, the relaxed fractional coordinates put every atom within 0.05 Å of its measured place.", "Measured: volume 12.39 Å³/atom (diffraction)."], "notes_on_the_results": {"notes": ["The hull is built from a list of measured and predicted phases of these elements, in the same method. Most of those were relaxed by a learned potential and then loosely by DFT, which in a few left the potential's cell as it was. Where a further search of such a phase's structure and magnetic order ended lower and lowers the hull, that result counts.", "Through its 12 O, Sr shares faces with 6 Sr, 4 Co and 4 W, and corners with 12 Sr. Through its 6 O, Co shares faces with 8 Sr, and corners with 6 W. Through its 6 O, W shares faces with 8 Sr, and corners with 6 Co.", "The CoO in the mixture lies 4 meV per atom below its usual form, which is in space group Fm-3m (COD 1533087).", "Another structure of this formula, one from the Materials Project in space group I4/m, lies 9 meV per atom above the crystal.", "The relaxed crystal is itself among the listed phases, one from the Materials Project, and the Materials Project or the COD lists a sample in its space group.", "Occupations of the d shells' natural orbitals, out of 1 for each spin, with U = 2.3 eV on Co and 3 eV on W: Co, majority 1.00 × 2, 0.99 × 3 and minority 0.99, 0.98, 0.12, 0.11, 0.05; W, 0.40 × 2, 0.36, 0.35 × 2 in both spins.", "The electrons with a U may settle in several states, and this is the lowest that a search found in this cell."]}, "run_times": {"relaxation_and_ground_state": ["r²SCAN+U single point, 6 runs (20 atoms): from 14 s (36 k-points, light settings) to 27 s (36 k-points, spin-polarised) on 4 vCPUs (AMD EPYC), summing to 2.0 min.", "r²SCAN+U single point, 12 runs (spin-polarised): from 9 s (20 atoms, 36 k-points, light settings) to 60 s (40 atoms, 80 k-points) on 16 vCPUs (AMD EPYC), summing to 4.5 min.", "r²SCAN+U search for the lowest filling of the orbitals, 2 runs (spin-polarised, light settings): 60 s (40 atoms, 9 k-points) and 2.9 min (20 atoms, 12 k-points) on 4 vCPUs (AMD EPYC).", "r²SCAN+U relaxation (20 atoms, 36 k-points, spin-polarised, 5 steps): 17 s on 16 vCPUs (AMD EPYC).", "r²SCAN+U single point with band energies, 3 runs (40 atoms, spin-polarised): from 23 s (12 k-points, bands at 12 k-points) to 1.9 min (80 k-points, bands at 72 k-points) on 16 vCPUs (AMD EPYC), summing to 3.1 min.", "r²SCAN+U+SOC single point with band energies (40 atoms, 12 k-points, bands at 12 k-points): 8.5 min on 16 vCPUs (AMD EPYC).", "Together these used 4.8 vCPU-hours."]}}